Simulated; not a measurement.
{"formula": "Ba4Pd4Ga", "space_group": "P4_2/n", "property": "plasma frequency and Fermi velocity", "method": {"name": "r²SCAN", "program": "The DFT code and BoltzTraP2 26.3.1", "known_error": "In our tests on 28 metals, its plasma frequencies missed the measured ones by 13% in the median and were mostly too high, most of all in the magnets Fe and FeSn, at 1.7 and 2.6 times the measured."}, "notes": ["BoltzTraP2 interpolated the bands from 2930 irreducible k-points. The sums over the Fermi surface are at 300 K, without spin–orbit coupling. The plasma frequency is Drude's, unscreened. All electrons are taken to have one mean free path λ, which isn't calculated. Correlations that make electrons heavier are left out."], "values": {"plasma_frequency_eV": 2.0, "rms_fermi_velocity_1e5_m_per_s": 2.78, "resistivity_times_mean_free_path_1e-16_ohm_m2": 36.6, "lowest_plasma_frequency_eV": 1.96, "highest_plasma_frequency_eV": 2.08, "resistivity_times_mean_free_path_along_best_axis_1e-16_ohm_m2": 35.3, "resistivity_times_mean_free_path_along_worst_axis_1e-16_ohm_m2": 37.3}, "structure": {"origin_choice": 2, "cell": {"a": 9.202, "c": 6.315}, "sites": [["Ba", "8g", 0.0275, 0.6879, 0.0945], ["Pd", "8g", 0.03, 0.3633, 0.4161], ["Ga", "2a", 0.25, 0.25, 0.25]], "relaxed_in": "r²SCAN", "starting_structure": "a calculated one from the Alexandria database"}, "ground_state": {"method": "r²SCAN", "program": "dft", "energy_above_hull_meV_per_atom": 66, "magnetic_order": "none"}, "notes_on_the_results": {"notes": ["The plasma frequency is 1.96 eV in the ab plane and 2.08 along c, with a root mean square of 2.00. On their own k-mesh, these sums have 0.59 states per eV and atom at the Fermi level.", "The resistivity times λ is 37.3 × 10⁻¹⁶ Ω m² in the ab plane and 35.3 along c, with a harmonic mean of 36.6."]}, "run_times": {"this_property": ["r²SCAN single point with band energies, 15 runs (18 atoms, 90 k-points): from 22 s (bands at 28 k-points) to 2.6 min (bands at 732 k-points) on 16 vCPUs, summing to 24 min.", "BoltzTraP2, band interpolation and Boltzmann transport, 6 runs (18 atoms, 8 bands): from 2 s (28 irreducible k-points) to 51 s (2,930 irreducible k-points) on 4 vCPUs, summing to 67 s.", "Together these used 6.5 vCPU-hours."]}}